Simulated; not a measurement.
{"formula": "Bi2Te2Se", "space_group": "R-3m", "property": "point defect", "of": {"defect": "interstitial H"}, "method": {"name": "r²SCAN+rVV10 supercell at one k-point, searched from several starting structures in PBEsol, corrected for its size, and set against HSE06's band edges", "program": "VASP 6.6.1, with our DFT code for the band edges and the permittivity, and pydefect 0.10.1 for the correction", "known_error": "Hydrogen's levels were 0.07 eV from measured ones on average in eight semiconductors; formation energies were 0.5 eV off for Schottky and Frenkel pairs, nearly all in halides, and a like calculation of neutral oxygen vacancies was 0.8 eV off."}, "notes": ["Charges from +1 to −1 were calculated, in a supercell of 50 atoms whose images lie 11.4 Å apart. There, at one mean-value k-point, away from Γ, VASP relaxed twelve defect structures with PBEsol, and then, with r²SCAN+rVV10, the best at each charge that the defect held. A relaxation stops, often at its first step in the second functional, once it is predicted to gain under 4 meV more in the first or 8 meV in the second, and that gain is counted. One that runs out of steps may have up to 50 meV left. The size correction (after Kumagai and Oba) uses a static permittivity of 18 to 83 by axis.", "H₂ is taken as no richer than at 1000 K and 1 bar, and all else is at 0 K.", "Only its likeliest places were calculated, so a lower one may have been missed. Only the nearest neighbours are listed, so longer bonds may be left out.", "The remaining notes are on the crystal's structure and ground state.", "The ground state's two gaps alone don't show whether spin–orbit coupling has inverted the bands.", "Without spin–orbit coupling, the gap in r²SCAN+rVV10 of a compound of Pb, Bi or Po can be far wider than the real one, as it is in PbTe and Bi₂Te₃.", "With spin–orbit coupling a gap in r²SCAN+rVV10 is usually too narrow, unless the bands are inverted, so it needn't be nearer the real one than the gap without."], "values": {"host_band_gap_eV": 0.71, "stable_charges": [1, 0], "transition_levels": [{"charges": "+1/0", "above_valence_band_eV": 0.7, "below_conduction_band_eV": 0.0, "kind": "shallow donor"}], "formation_energy_with_fermi_level_at_valence_band_top_eV": {"+1": 1.09, "0": 1.8, "-1": 2.81}, "formation_energy_with_fermi_level_in_mid_gap_eV": 1.45, "growth_for_these_energies": {"favours_the_defect": "most", "chemical_potentials_from_elements_at_0_K_eV": {"H": -0.71}, "in_equilibrium_with": ["H₂ gas at 1000 K and 1 bar"]}}, "structure": {"cell": {"a": 4.303, "c": 30.935}, "sites": [["Bi", "6c", 0, 0, 0.3931], ["Te", "6c", 0, 0, 0.2168], ["Se", "3a", 0, 0, 0]], "relaxed_in": "r²SCAN+rVV10", "starting_structure": "a calculated one from the Materials Project"}, "ground_state": {"method": "r²SCAN+rVV10", "program": "our DFT code", "energy_above_hull_meV_per_atom": 0, "magnetic_order": "none"}, "notes_on_the_results": {"notes": ["Aligned by the mean electrostatic potential, HSE06's valence-band top lies 0.15 eV below r²SCAN+rVV10's, and its conduction-band bottom 0.04 eV above r²SCAN+rVV10's, whose gap is 0.51 eV with the supercell's settings. These values leave out spin–orbit coupling, which narrows the ground state's gap by 0.31 eV. Unless it is said below, a deep level stays put while those edges move, so its depth changes by that edge's shift.", "The level (+1/0) is shallow: no deeper state of its electron was found by a search that began in PBEsol, and a hydrogen-like model with a calculated band mass of 0.14 free-electron masses binds it by under 0.01 eV. No negative state was found to be stable in the gap (though the crossing (+1/−1) lies only 0.15 eV inside the conduction band).", "At a charge of +1, it has 1 Te at 1.76 Å.", "At a charge of −1 it or the atoms near it can rearrange, but the best such structure that was found misses being stable by 0.30 eV where it comes nearest: it has 2 Bi at 2.04 Å."]}, "run_times": {"this_property": ["Our DFT code, r²SCAN single point, 2 runs (5 atoms): 3 s (64 k-points) and 4 s (338 k-points) on 4 vCPUs (AMD EPYC).", "Our DFT code, r²SCAN single point with band energies, 3 runs (5 atoms): from 6 s (147 k-points, bands at 3 k-points) to 7 s (147 k-points, bands at 88 k-points) on 4 vCPUs (AMD EPYC), summing to 19 s.", "Our DFT code, HSE06 single point with band energies (5 atoms, 100 k-points, bands at 4 k-points): 6.5 min on 16 vCPUs (AMD EPYC).", "Our DFT code, r²SCAN DFPT Γ-point phonons, permittivity and Born charges with their ground state (5 atoms, 338 k-points, further k-points of its own for the field's response): 79 s on 16 vCPUs (AMD EPYC).", "pydefect, finite-size charge corrections, 12 runs: 2 to 4 s each on 4 vCPUs (AMD EPYC), summing to 30 s.", "Its runs, timed or not, include those on the perfect crystal, and any on an element, but not those behind its hull of competing phases."]}}